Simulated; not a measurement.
{"formula": "Y3Al", "space_group": "P6_3/mmc", "property": "magnetic ground state among collinear orders", "method": {"name": "r²SCAN", "program": "dft", "known_error": "On metals with no moment on V to Ni or in an f shell in our tests, it told rightly whether a magnet has a net moment or is an antiferromagnet in 4 of 7, gave moments to 7 of 18 that have no magnetic order, and made weak magnets' moments several times too large. Its competing phases and elements may have used any of our builds. Put on one zero, their energies agreed within 0.13 meV per atom in nine of ten, but about one magnetic run in fifty ended in another state."}, "notes": ["The moments are spins alone, and a site's is that within a sphere whose radius is about 0.4 of its atom's shortest bond.", "The polarisation is averaged over about 0.1 eV."], "caution": "Some of these results are doubtful; see the notes after them.", "structure": {"cell": {"a": 6.812, "c": 5.494}, "sites": [["Y", "6h", 0.8266, 0.6532, 0.25], ["Al", "2c", "1/3", "2/3", 0.25]], "relaxed_in": "r²SCAN", "starting_structure": "a calculated one from the Open Quantum Materials Database"}, "values": {"magnetic_order": "ferromagnetic", "kind_of_order_is_decided_in_this_method": false, "net_moment_μB_per_formula_unit": 1.38, "magnetisation_T": 0.15, "site_moments_μB": {"Y": 0.28, "Al": -0.07}, "spin_polarisation_at_fermi_level_percent": 33, "list_of_orders": [{"order": "spins opposed in half of the Y–Y pairs at 3.42 Å and half at 4.73 Å (0.2 μB on Y)", "energy_meV_per_magnetic_atom": -0.1}, {"order": "parallel spins", "energy_meV_per_magnetic_atom": 0}, {"order": "spins opposed in none of the Y–Y pairs at 3.42 Å and half at 4.73 Å (0.2 μB on only 2/3 of the Y)", "energy_meV_per_magnetic_atom": 7.4}, {"order": "no moments", "energy_meV_per_magnetic_atom": 16.0}]}, "ground_state": {"method": "r²SCAN", "program": "dft", "energy_above_hull_meV_per_atom": 43}, "notes_on_the_results": {"notes": ["By their coarse meshes of k-points, the list's energies can be several meV off.", "Another structure of this formula, one from Alexandria in space group Immm, lies 8 meV per atom below the crystal.", "The magnetic order is undecided, since the lowest states are too close to rank with confidence. One of them has opposed spins and no net moment, and the values are for another. DFT often gives a metal weak moments that the real one lacks, so this one's may not be real.", "This is the lowest state found from 11 collinear starts. The list's distances and energies, per Y, are from rougher runs with fewer k-points, on the structure relaxed from parallel spins. With the two compared states relaxed and with the full k-points, none of them lies lower."]}}